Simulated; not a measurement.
{"formula": "NaTlNiF6", "space_group": "P-31c", "property": "effective masses", "method": {"name": "r²SCAN+U without spin–orbit coupling or phonons, as the bare bands' conductivity masses, averaged over each edge's carriers at 300 K", "program": "The DFT code and BoltzTraP2 26.3.1"}, "notes": ["A carrier's mass is the harmonic mean over directions.", "The distance to the next band is the least at one k-point, among the states within 0.1 eV of the edge.", "A density-of-states mass is that of one band with both spins which would hold as many carriers.", "The moments are held in their order, which a real crystal may have lost at 300 K. Another order, even of nearly the same energy, can halve or double a heavy mass.", "Values are capped at 50 mₑ. A heavier mass is only rough, and the interpolation's noise can make it far too light.", "These masses can depend strongly on the U, and with the same U two codes differed by a quarter in one of our tests. Real carriers in such a crystal may hop as small polarons, which are left out.", "The remaining notes are on the crystal's structure and ground state.", "In our tests on five chlorides and bromides, the gap in r²SCAN with a U was up to 1.5 eV too narrow. We have tested no fluoride, whose gap may be several eV too narrow.", "r²SCAN+U can choose the wrong magnetic order, or give one to a crystal that really has none."], "caution": "Some of these results are doubtful; see the notes after them.", "values": {"electron_mass_mₑ": 0.79, "electron_masses_by_direction_mₑ": {"in the ab plane": 0.75, "along c": 0.9}, "electron_density_of_states_mass_mₑ": 0.54, "effective_density_of_conduction_states_at_300_K_per_cm3": 1e+19, "conduction_bottom_at": "Γ", "distance_to_the_next_conduction_band_of_its_spin_eV": 0.64, "distance_to_the_conduction_bottom_of_the_other_spin_eV": 0.05, "hole_mass_mₑ": 26, "hole_masses_by_direction_mₑ": {"in the ab plane": 20, "along c": "over 50"}, "hole_density_of_states_mass_mₑ": 20, "effective_density_of_valence_states_at_300_K_per_cm3": 2.3e+21, "valence_top_at": "M", "distance_to_the_next_valence_band_of_its_spin_eV": 0.0, "distance_to_the_valence_top_of_the_other_spin_eV": 0.15}, "structure": {"cell": {"a": 5.538, "c": 9.329}, "sites": [["Na", "2b", 0, 0, 0], ["Tl", "2c", "1/3", "2/3", 0.25], ["Ni", "2d", "2/3", "1/3", 0.25], ["F", "12i", 0.0237, 0.3647, 0.6342]], "relaxed_in": "r²SCAN+U (U = 2.4 eV on Ni)", "starting_structure": "a calculated one from the Alexandria database"}, "ground_state": {"method": "r²SCAN+U", "program": "dft", "energy_above_hull_meV_per_atom": 32, "magnetic_order": "ferromagnetic", "kind_of_order_is_decided_in_this_method": false}, "notes_on_the_results": {"notes": ["Holes, whose edge lies at M: 20.5 mₑ in the ab plane and 61 along c, with a harmonic mean of 26.3. Their density-of-states mass, that of one band with both spins which would hold as many carriers as all their valleys do, is 20.3 mₑ. At the edge's own wavevector, the next band of its spin lies 0.04 eV lower. Among the states within 0.1 eV of the edge, that vertical distance falls to zero. The other spin's edge lies about 0.15 eV lower.", "The remaining notes are on the crystal's structure and ground state.", "The magnetic order is undecided, since the lowest states are too close to rank with confidence."], "on_the_method": {"known_error": "We have no test on magnets or on bands as narrow as its holes', whose masses depend strongly on the functional and the U, and whose real carriers often hop as small polarons."}}, "run_times": {"this_property": ["r²SCAN+U single point with band energies, 6 runs (18 atoms, 196 k-points, spin-polarised): from 6 s (bands at 1 k-point) to 37 s (bands at 320 k-points) on 16 vCPUs, summing to 1.7 min.", "BoltzTraP2, band interpolation and Boltzmann transport (18 atoms, 14 bands, 107 irreducible k-points): 8 s on 4 vCPUs (AMD EPYC).", "Together these used 28 vCPU-minutes."]}}